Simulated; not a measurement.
{"material": "amorphous Si₈₀B₂₀ oxynitride with 40% N", "nominal_atomic_percent": {"B": 7.74, "N": 24.52, "O": 36.77, "Si": 30.97}, "how_its_cells_were_made": "The learned potential PET-MAD-S 1.6 cooled 6 melts of about 99 atoms (starting temperature 3900 to 4400 K) at 110 to 120 K/ps, with its pressure corrected to DFT's, to 45% of their starting temperature, and then to 300 K in a few ps. VASP, in r²SCAN+rVV10 without spin, then relaxed each glass's atoms and volume at 0 K. Springs kept the hot anions from pairing. So fast a quench leaves more disorder than a real glass has, and the composition may really crystallise or unmix.", "caution": "Some of these results are doubtful; see the notes after them.", "cell": "Number 6 of 6. One cell's values scatter about the glass's.", "atoms_in_the_cell": {"B": 8, "N": 24, "O": 36, "Si": 30}, "structure": {"method": "A learned potential's quench, last relaxed in r²SCAN+rVV10 by our DFT code.", "cubic_cell_side_angstrom": 10.507, "positions_angstrom": {"B": [[0.18, 0.44, 9.4], [2.55, 0.65, 0.11], [1.9, 9.35, 4.74], [2.43, 8.84, 0.58], [7.07, 9.5, 10.16], [5.53, 5.54, 0.23], [9.57, 1.32, 2.42], [1.26, 5.01, 2.86]], "N": [[1.21, 1.03, 10.05], [1.4, 5.71, 1.68], [6.51, 6.53, 7.2], [6.9, 2.14, 4.92], [3.86, 5.77, 7.92], [3.1, 9.86, 10.31], [4.05, 5.73, 0.14], [1.18, 6.08, 7.2], [9.55, 8.25, 2.77], [10.22, 8.01, 7.74], [7.65, 8.6, 9.05], [4.95, 7.97, 9.27], [5.56, 6.16, 4.55], [5.77, 10.02, 5.54], [6.22, 5.69, 9.45], [4.24, 1.72, 6.19], [6.3, 5.4, 1.44], [2.89, 10.19, 5.35], [3.19, 7.92, 1.36], [9.57, 0.22, 8.64], [1.1, 4.35, 3.94], [9.26, 4.57, 1.13], [5.97, 10.42, 9.83], [9.77, 0.0, 1.92]], "O": [[7.51, 9.37, 0.94], [3.93, 5.71, 2.72], [8.41, 2.74, 7.13], [9.97, 6.68, 5.09], [0.12, 2.05, 2.84], [2.9, 6.04, 5.29], [1.42, 1.93, 5.18], [3.2, 1.5, 0.97], [10.48, 6.15, 9.83], [2.96, 3.81, 6.54], [4.48, 10.14, 2.36], [5.43, 3.81, 7.27], [2.55, 2.63, 8.5], [3.68, 8.12, 3.9], [8.37, 9.55, 6.45], [7.65, 2.01, 9.49], [1.29, 8.4, 5.49], [7.33, 3.83, 3.05], [7.68, 7.64, 4.98], [9.51, 2.99, 4.9], [4.07, 10.05, 7.83], [7.64, 9.81, 3.71], [6.59, 1.06, 7.42], [4.82, 2.17, 8.93], [2.19, 7.37, 9.34], [8.12, 6.08, 3.13], [5.7, 7.75, 2.41], [10.27, 2.75, 8.75], [7.74, 4.82, 5.61], [1.22, 3.9, 10.44], [1.45, 9.62, 3.45], [5.64, 1.92, 2.3], [4.27, 7.98, 6.31], [1.07, 8.96, 0.86], [8.22, 1.58, 2.49], [3.4, 1.74, 3.56]], "Si": [[0.41, 7.3, 6.26], [7.3, 9.32, 5.23], [0.46, 2.86, 4.22], [1.25, 2.7, 9.39], [3.73, 6.74, 9.28], [5.88, 1.22, 5.97], [8.41, 9.53, 2.28], [7.91, 4.91, 1.95], [0.75, 6.9, 8.66], [8.11, 3.22, 5.62], [2.95, 1.37, 5.08], [3.96, 2.84, 7.53], [0.18, 5.05, 0.52], [6.96, 2.3, 3.18], [6.2, 1.38, 8.97], [5.52, 5.25, 7.93], [4.3, 8.56, 2.47], [9.01, 7.14, 3.89], [4.12, 7.02, 5.01], [5.52, 6.13, 2.8], [4.22, 9.6, 6.28], [6.5, 7.31, 8.77], [4.19, 1.21, 2.27], [6.88, 6.18, 5.61], [2.68, 5.36, 6.75], [4.51, 9.61, 9.33], [0.37, 9.28, 2.3], [8.93, 9.15, 7.97], [8.89, 1.99, 8.44], [3.05, 6.2, 1.44]]}}, "density": {"method": "The volume that VASP's r²SCAN+rVV10 gave after the learned potential's quench.", "known_error": "It was 4% from the measured density (root mean square) in 45 oxide glasses and dense films.", "g_per_cm3": 2.64}, "thermal_conductivity": {"method": "Calculated by the harmonic theory of Allen and Feldman, in r²SCAN+rVV10 without spin, by our plane-wave PAW DFT code. That relaxed the cell's atoms again at its volume, to 0.003 eV/Å, and found its force constants by perturbation theory, at 500 eV and Γ. They were interpolated to 4×4×4 wavevectors, with the long-ranged forces of the Born charges. A mode's diffusivity sums its couplings to the others by the heat flux, and we gave that sum's delta function a Gaussian's standard deviation of 1.8 meV, which is four spacings of the lower half of the modes. The modes have Bose–Einstein statistics, and the structure is frozen at every temperature. Anharmonicity, the long free paths of sound waves, any electrons' heat and a film's interfaces are left out.", "known_error": "It usually reads low, and it failed its check on films. For about 55 bulk oxide glasses at room temperature, it gave a median 0.8 of the measured value, and 0.65 to 1.1 for eight in ten. About a quarter of those were measured as diffusivities, which we multiplied by our own heat capacities. For 19 oxide and nitride films the median was 0.8 too, but that range was 0.5 to 1.6, and it predicted the changes between one laboratory's films no better than assuming none. In–Zn and In–Ga–Zn oxides read 0.45 to 0.75, and no oxide of Hf or Zr could be checked. Other temperatures are nearly unchecked, and the cold values can be much lower still, as Si₃N₄'s was at 100 K.", "at_300_k_w_per_m_k": 1.11, "along_x_y_and_z_at_300_k_w_per_m_k": [1.27, 0.984, 1.08], "by_temperature_w_per_m_k": {"100 K": 0.455, "150 K": 0.694, "200 K": 0.873, "250 K": 1.01, "300 K": 1.11, "400 K": 1.25, "500 K": 1.34, "600 K": 1.39}}, "dielectric_response": {"method": "Perturbation theory in r²SCAN+rVV10 by our DFT code, on a shifted 2×2×2 mesh, with the ions' part from the harmonic modes at Γ. One soft mode can dominate that part in a cell.", "known_error": "These weren't themselves checked against measurements. In 356 oxide cells both constants were a median 2% above those of a method in VASP, whose static constant erred by about 25% against measured oxides. That one was 1.6 to 1.8 times too high for five of nine films with much La or Zr, and only 0.4 to 0.6 of the four highest measured constants, those of Nb₂O₅, SrTa₂O₆, LaLuO₃ and a bismuth borate.", "electronic_dielectric_constant": 2.96, "static_dielectric_constant": 5.73, "mean_born_charges_e": {"B": 2.16, "N": -2.12, "O": -1.84, "Si": 3.33}}, "notes_on_the_results": {"caution": ["In this cell, as last relaxed in r²SCAN+rVV10 by our DFT code, boron has only two neighbours within 2 Å at 2 of 8 sites. The learned potential's fast quench often leaves such atoms, which a real glass needn't have. In r²SCAN+rVV10, cells with them typically have a harmonic mode at 1,800 to 2,100 cm⁻¹, which cells without them lack."]}, "run_times": ["r²SCAN+rVV10 relaxation, perturbation theory with a field and Allen–Feldman sums in our DFT code (98 atoms): 334 s on 16 vCPUs (AMD EPYC)."]}